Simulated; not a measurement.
{"series": "Exchange of hydroxide, oxide or water for HF, to give B(III) with 1 × fluoride, at a net charge of q", "what_changes": "the net charge q, by protons", "about": "These values are gathered from the members' own records, and the series may have further members that aren't given here. A pair of members is compared in the methods that have both. The methods disagree on it if two put it in opposite orders, each by more than any stated margin, and it's otherwise too close to tell if one is within that margin. Signs are counted likewise. A percentage is null where the mean size is within the margin. Agreement between methods doesn't show that they're right.", "quantities": [{"quantity": "log₁₀ K of exchange, with 12 outer waters", "methods_and_checks": ["Single points in def2-TZVPD and SMD water, with any CCSD(T) in a local approximation (DLPNO) and near its basis limit, on B3LYP-D4's structures and vibrations of the lowest forms that a learned potential proposed, at 25 °C. Any CCSD(T) has ωB97M-V's outer waters. All methods share their arrangements, which scatter by about 6 kJ/mol a solute, so small differences between members may be chance. We found too few measured constants of this sort to check it. As a rough guide, this is the check of our binding constants. Against 553 binding constants that were measured, or follow from measured constants, ωB97M-V's values with 12 outer waters were 2.5 powers of ten off on average (50% of their mean size), with a mean error of +1.8."], "members": [{"member": "q = 0", "note": "[B(OH)₃] + HF ⇌ [BF(OH)₂(H₂O)].", "ωB97M-V": 1.5, "PBE0-D3(BJ)": 0.9, "r²SCAN-D4": 0.7}, {"member": "q = −1", "note": "[B(OH)₄]⁻ + HF ⇌ [BF(OH)₃]⁻ + H₂O.", "ωB97M-V": 5.6, "PBE0-D3(BJ)": 4.8, "r²SCAN-D4": 4.5, "CCSD(T)": 5.3}], "agreement": {"margin": 0.5, "all methods": {"on_each_member's_sign": {"agree": 2, "disagree": 0}, "on_each_pair's_order": {"agree": 1, "disagree": 0}}, "PBE0-D3(BJ) against ωB97M-V": {"on_each_member's_sign": {"agree": 2, "disagree": 0}, "on_each_pair's_order": {"agree": 1, "disagree": 0}, "mean_difference": -0.7, "mean_absolute_difference_as_percent_of_the_mean_size": 19.7, "mean_absolute_difference_in_changes_between_members_as_percent_of_their_mean_size": 4.9}, "r²SCAN-D4 against ωB97M-V": {"on_each_member's_sign": {"agree": 2, "disagree": 0}, "on_each_pair's_order": {"agree": 1, "disagree": 0}, "mean_difference": -0.95, "mean_absolute_difference_as_percent_of_the_mean_size": 26.8, "mean_absolute_difference_in_changes_between_members_as_percent_of_their_mean_size": 7.3}}}, {"quantity": "log₁₀ K of exchange, with no outer waters", "methods_and_checks": ["Single points in def2-TZVPD and SMD water, with any CCSD(T) in a local approximation (DLPNO) and near its basis limit, on B3LYP-D4's structures and vibrations of the lowest forms that a learned potential proposed, at 25 °C. Each species' form was chosen by ωB97M-V, allowing for outer waters, and so needn't be its lowest without them, or in another method. We found too few measured constants of this sort to check it. As a rough guide, this is the check of our binding constants. Against 553 binding constants that were measured, or follow from measured constants, ωB97M-V's values with no outer waters were 9.3 powers of ten off on average (185% of their mean size), with a mean error of +9.3."], "members": [{"member": "q = 0", "note": "[B(OH)₃] + HF ⇌ [BF(OH)₂] + H₂O.", "ωB97M-V": 2.5, "PBE0-D3(BJ)": 2.3, "r²SCAN-D4": 2.9, "LC-ωPBE-D3(BJ)": 2.3, "CCSD(T)": 2.6}, {"member": "q = −1", "note": "[B(OH)₄]⁻ + HF ⇌ [BF(OH)₃]⁻ + H₂O.", "ωB97M-V": 10.3, "PBE0-D3(BJ)": 10.1, "r²SCAN-D4": 10.6, "LC-ωPBE-D3(BJ)": 10.3, "CCSD(T)": 10.0}], "agreement": {"margin": 0.5, "all methods": {"on_each_member's_sign": {"agree": 2, "disagree": 0}, "on_each_pair's_order": {"agree": 1, "disagree": 0}}, "PBE0-D3(BJ) against ωB97M-V": {"on_each_member's_sign": {"agree": 2, "disagree": 0}, "on_each_pair's_order": {"agree": 1, "disagree": 0}, "mean_difference": -0.2, "mean_absolute_difference_as_percent_of_the_mean_size": 3.1, "mean_absolute_difference_in_changes_between_members_as_percent_of_their_mean_size": 0.0}, "r²SCAN-D4 against ωB97M-V": {"on_each_member's_sign": {"agree": 2, "disagree": 0}, "on_each_pair's_order": {"agree": 1, "disagree": 0}, "mean_difference": 0.35, "mean_absolute_difference_as_percent_of_the_mean_size": 5.5, "mean_absolute_difference_in_changes_between_members_as_percent_of_their_mean_size": 1.3}, "LC-ωPBE-D3(BJ) against ωB97M-V": {"on_each_member's_sign": {"agree": 2, "disagree": 0}, "on_each_pair's_order": {"agree": 1, "disagree": 0}, "mean_difference": -0.1, "mean_absolute_difference_as_percent_of_the_mean_size": 1.6, "mean_absolute_difference_in_changes_between_members_as_percent_of_their_mean_size": 2.6}, "CCSD(T) against ωB97M-V": {"on_each_member's_sign": {"agree": 2, "disagree": 0}, "on_each_pair's_order": {"agree": 1, "disagree": 0}, "mean_difference": -0.1, "mean_absolute_difference_as_percent_of_the_mean_size": 3.1, "mean_absolute_difference_in_changes_between_members_as_percent_of_their_mean_size": 5.1}}}, {"quantity": "the product's shortest bond from the centre to that ligand, in Å", "methods_and_checks": ["B3LYP-D4 in C-PCM water, with no outer waters. Each species' form was chosen by ωB97M-V, allowing for outer waters, and so needn't be its lowest without them, or in another method."], "members": [{"member": "q = 0", "note": "In [BF(OH)₂].", "B3LYP-D4": 1.351}, {"member": "q = −1", "note": "In [BF(OH)₃]⁻.", "B3LYP-D4": 1.479}]}]}